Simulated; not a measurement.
{"formula": "La2TiRh4As3", "space_group": "P-4m2", "property": "optical response and colour of a metal", "method": {"name": "r²SCAN", "program": "dft", "known_error": "In our tests on 21 metals, its reflectance near 633 nm missed the measured one by 4 percentage points in the median, but by 19 to 28 in copper, TiN and AuAl₂, and in an earlier test by 38 in VN."}, "notes": ["The spectrum is that of independent particles, without local fields or spin–orbit coupling. The free electrons' damping isn't calculated, but taken as 0.1 eV. The transitions between bands are smeared by 0.1 eV, and their lifetimes, which would smooth peaks and dips, are left out.", "A reflectance is a flat surface's at normal incidence, and the colour is that of its mirror reflection in daylight. They and ε are means over polarisations. The film is free-standing and has that mean ε, and the sunlight is AM1.5G. The sphere is far smaller than the wavelength, and a value for a range is a mean over photon energy. The dip is the lowest clear local minimum from 390 to 750 nm, and its place is only rough.", "r²SCAN misplaces the f levels of La, so the transitions from or to them are unreliable.", "The lowest plasmon is taken as the first energy at which ε₁ rises through zero with an ε₂ under 2, or under 5 if that zero is sharp. The strongest peak of energy loss can lie far higher. Over 8 eV ε₁ often grazes zero, so the plasmon can be many eV wide, and another zero could have counted. Its energy hasn't been tested against measurement."], "structure": {"cell": {"a": 4.164, "c": 10.68}, "sites": [["La", "2g", 0, 0.5, 0.257], ["Ti", "1a", 0, 0, 0], ["Rh", "1c", 0.5, 0.5, 0.5], ["Rh", "1d", 0, 0, 0.5], ["Rh", "2g", 0, 0.5, 0.8666], ["As", "1b", 0.5, 0.5, 0], ["As", "2g", 0, 0.5, 0.6345]], "relaxed_in": "r²SCAN", "starting_structure": "a calculated one from the Alexandria database"}, "values": {"unscreened_plasma_energy_of_free_electrons_eV": 1.93, "least_unscreened_plasma_energy_over_polarisations_eV": 1.84, "polarisation_of_plasmon_and_onset": "none, as they are those of the mean ε", "lowest_plasmon_eV": 15.05, "interband_onset_eV": null, "reflectance_percent": {"450 nm": 45, "550 nm": 46, "633 nm": 47, "650 nm": 47}, "permittivity_at_633_nm": {"ε1": 8.6, "ε2": 17}, "dip_in_reflectance": {"wavelength_nm": 450, "reflectance_percent": 45}, "interband_ε2": {"0.5 eV": 45, "0.75 eV": 26, "1 eV": 20, "1.25 eV": 20, "1.5 eV": 17, "2 eV": 17, "3 eV": 18, "5 eV": 9.5}, "colour_CIELAB": {"L*": 74, "a*": 0, "b*": 0, "C*": 0}, "sunlight_absorbed_by_an_opaque_piece_percent": 52, "daylight_through_a_10_nm_film_percent": 26, "width_of_hyperbolic_range_eV": 0.0, "absorption_of_a_small_sphere_in_water_um2_per_um3": {"400 to 700 nm": 11, "700 to 1350 nm": 5.1}, "mean_interband_ε2_from_800_to_2500_nm": 23}, "ground_state": {"method": "r²SCAN", "program": "dft", "energy_above_hull_meV_per_atom": 100, "magnetic_order": "none"}, "notes_on_the_results": {"notes": ["The free electrons' plasma energy is 1.93 eV (2.0 across c and 1.8 along c). The mean ε₁ first rises through zero at 0.12 eV, but with an ε₂ of 277 that is too damped to count as a plasmon. The lowest zero that is sharp, or has little loss, is the plasmon at 15.05 eV.", "The mean ε₂ of the transitions between bands is already over 1 at 0.3 eV, the lowest energy that is looked at, so no onset is given. A clear window, in which it stays under 1 just above the plasmon, is looked for only where the plasmon lies under 5 eV.", "At 633 nm, depending on the polarisation, it reflects 44% across c and 52% along c, a contrast of 8 points.", "The absorption of a small sphere of it in water has no strong, clear peak between 0.5 and 5 eV, but rises to 52 μm² per μm³ by 5 eV. The sphere's plasmon needs ε₁ near −3.5 and a small ε₂.", "From 3.39 eV to 4.23 eV, ε₁ is negative for one polarisation and positive for another, and that is the widest of several such stretches. But to count as hyperbolic it has to be larger in size than ε₂ in both, and no such range is 0.05 eV wide. Within that stretch it comes nearest at 3.52 eV, where ε is −0.88 + 15i across c and 1.3 + 12i along c."]}, "run_times": {"this_property": ["r²SCAN single point with independent-particle optics (10 atoms, 324 k-points, 162-point k-mesh for the optics, 178 bands, k·p interpolation between the k-points): 3.1 min on 4 vCPUs (Intel Xeon)."]}}